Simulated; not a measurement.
{"material": "Y₂In on 6H-SiC(0001)", "family": "contacts to silicon carbide", "design": {"semiconductor": "6H-SiC", "face": "(0001)", "contact": "Y2In"}, "name": "Y₂In on 6H-SiC(0001)", "semiconductor": "6H-SiC", "semiconductor_face": "(0001)", "contact": "Y2In", "contact_structure": "relaxed from COD 1539401", "contact_space_group": "P6_3/mmc", "spin": "none, so any magnetic order is left out", "terminating_element": null, "segregated_element": null, "method": "Periodic cells of alternating semiconductor and contact, each with two interfaces and its own orientation of the contact, which takes the strain. The learned potential PET-MAD chose each cell's endings and arrangement. Our DFT code then relaxed all but the semiconductor's middle in r²SCAN (PAW, 480 eV). A barrier joins r²SCAN's Fermi level to the bulk's HSE06 band edges through the electrostatic potential in that middle, with spin–orbit coupling in the valence edge. It is the named face's, and the interface energy is the mean of that face's and the opposite one's. The interface energy is against the bulk semiconductor and the strained contact, whose strain energy is the learned potential's, at the chemical potentials given, which are in the middle of any range that is left free, and against the pure element for any added atoms. That with no reservoir has each cell at the potentials that favour it least, of those that the two crystals allow. A relaxation has settled once its forces are under 0.12 eV/Å and the next step promises under 0.03 eV, or once they are under 0.35 eV/Å and two steps have gained under 0.03 eV.", "check_against_measurements": {"summary": "This method failed its comparison with measurements on such contacts. Against 8 published barriers of cleanly laid or reacted contacts on bare 6H-SiC, it was 0.39 eV off (root mean square), and 0.18 eV too high on average. Seven more, on oxygen-covered 3C-SiC, were 0.71 eV too low. Over all 15, the difference between two contacts was 0.51 eV off, which is worse than the 0.41 eV of predicting none, and had the right sign in only 12 of 23 pairs that differ by 0.2 eV or more. Most compounds, and interface energies, are unchecked. The calculated gaps are 0.11 to 0.14 eV under the measured ones in Hara's thesis (Kyoto University). So these values are this method's, and aren't known to be a real contact's.", "properties": {}}, "notes": ["with one cell, the barrier is that of the arrangement found, and another search could give a different one", "on this polar face the barrier is rough, as the potential's slope in the semiconductor's middle is followed in a straight line to the face", "every interface is clean and at 0 K; the search lets the outer 3 to 4 Å of each crystal mix, which for a reactive metal can take up most or all of the contact, as that may be only 11 Å thick", "the search is short and can miss the lowest arrangement, and the barriers have no image lowering or band bending", "the k-mesh is shifted to leave out the zone's centre, so states at a band's very edge aren't sampled; a negative barrier means that the Fermi level lies in the band, and its size is rough", "VASP supplied the band edges' small steps from the k-mesh to the true extrema, and the spin–orbit shift", "the search could add or remove outer atoms, so the element that meets the contact needn't be the one that usually ends this face"], "electron_barrier_eV": 0.17, "hole_barrier_eV": 2.74, "hse06_band_gap_eV": 2.91, "interface_energy_J_per_m2": 1.58, "interface_energy_with_no_reservoir_J_per_m2": 1.94, "values_are": "means over the cells", "cells_without_a_result": 0, "barrier_standard_error_eV": 0.27, "barrier_standard_error_is": "from the 0.27 eV by which such a contact's cells usually scatter", "chemical_potentials_against_the_elements_eV": {"Si": -0.36, "C": -0.36, "Y": -0.38, "In": -0.76}, "cells": [{"contact_face": "(0001)", "contact_strains_percent": [-1.1, -1.1], "area_angstrom2": 24.6, "formula": "C23In4Si24Y10", "electron_barrier_eV": 0.17, "hole_barrier_eV": 2.74, "interface_energy_J_per_m2": 1.58, "rough_electron_barrier_at_the_opposite_face_eV": 2.27, "depth_of_the_deepest_atom_whose_bonding_differs_from_the_bulks_angstrom": 5.1, "k_mesh": [6, 6, 1], "largest_force_eV_per_angstrom": 0.094, "relaxation_settled": true, "thickest_mixed_layer_angstrom": 1.1, "contact_atoms": 14, "contact_atoms_over_3.6_angstrom_from_the_semiconductors": 7, "structure_from_the_learned_potential": {"lattice_angstrom": [[0.0, 5.329, 0.0], [-4.615, -2.664, 0.0], [-1.532, -0.577, 35.801]], "species": ["In", "Y", "Si", "Y", "Si", "Si", "C", "C", "C", "Si", "Si", "Si", "C", "C", "C", "Si", "Si", "Si", "C", "C", "C", "Si", "Si", "Si", "C", "C", "C", "Si", "Si", "Si", "C", "C", "C", "Si", "Si", "Si", "C", "C", "C", "Si", "Si", "Si", "C", "Si", "C", "Si", "Si", "C", "C", "C", "Y", "Y", "Y", "In", "Y", "In", "Y", "Y", "In", "Y", "Y"], "cartesian_positions_angstrom": [[-1.037, 3.074, -13.138], [-3.984, -2.235, -12.386], [-3.762, 0.43, -11.258], [-1.524, 4.428, -10.185], [-0.312, 1.658, -9.767], [-2.753, 1.913, -9.755], [-3.074, 1.78, -7.876], [-4.618, -0.891, -7.879], [-1.538, 4.439, -7.814], [-3.059, -0.012, -7.264], [-0.018, 5.315, -7.25], [-1.537, 2.695, -7.225], [-3.088, 0.004, -5.353], [0.008, 0.004, -5.345], [-1.539, 2.656, -5.334], [0.001, 1.776, -4.72], [-1.54, 4.443, -4.734], [-3.079, 1.774, -4.721], [0.0, 1.776, -2.831], [-1.538, 4.441, -2.831], [-3.077, 1.776, -2.831], [-1.538, 0.888, -2.204], [-3.077, -1.776, -2.204], [0.0, 3.553, -2.204], [-1.538, 0.888, -0.317], [-3.077, -1.776, -0.317], [0.0, 3.553, -0.317], [-3.077, 0.0, 0.314], [0.0, 0.0, 0.314], [-1.538, 2.664, 0.314], [-3.077, 0.0, 2.206], [0.0, 0.0, 2.206], [-1.538, 2.664, 2.206], [-1.538, 0.888, 2.831], [-3.077, -1.776, 2.831], [0.0, 3.553, 2.831], [-1.572, 0.88, 4.692], [-3.039, -1.768, 4.692], [-0.007, 3.554, 4.836], [-0.003, 1.692, 5.288], [-1.566, 4.484, 5.424], [-3.046, 1.816, 5.366], [-3.051, 2.101, 7.252], [0.044, 0.618, 7.325], [-1.549, -0.55, 7.44], [-1.64, 2.989, 8.203], [-3.103, 0.484, 8.194], [0.001, 2.056, 8.519], [-2.282, 2.986, 10.001], [-2.904, 1.656, 10.089], [-0.865, -0.176, 10.007], [-3.956, -0.169, 10.899], [-2.439, 2.449, 12.424], [-0.876, -0.194, 13.118], [-3.962, -0.204, 14.536], [-2.411, 2.471, 16.259], [-0.874, -0.196, 16.367], [-3.953, -0.19, 18.014], [-0.878, -0.191, 19.731], [-2.418, 2.472, 19.621], [-4.028, -0.192, 21.611]]}, "structure_relaxed_in_r2scan": {"lattice_angstrom": [[0.0, 5.329, 0.0], [-4.615, -2.664, 0.0], [-1.563, -0.613, 35.878]], "species": ["In", "Y", "Si", "Y", "Si", "Si", "C", "C", "C", "Si", "Si", "Si", "C", "C", "C", "Si", "Si", "Si", "C", "C", "C", "Si", "Si", "Si", "C", "C", "C", "Si", "Si", "Si", "C", "C", "C", "Si", "Si", "Si", "C", "C", "C", "Si", "Si", "Si", "C", "Si", "C", "Si", "Si", "C", "C", "C", "Y", "Y", "Y", "In", "Y", "In", "Y", "Y", "In", "Y", "Y"], "cartesian_positions_angstrom": [[-1.042, 3.099, -13.184], [-3.969, -2.22, -12.348], [-3.781, 0.438, -11.246], [-1.524, 4.447, -10.17], [-0.318, 1.685, -9.754], [-2.758, 1.934, -9.762], [-3.071, 1.777, -7.879], [-4.614, -0.896, -7.872], [-1.536, 4.434, -7.814], [-3.058, -0.013, -7.267], [-0.013, 5.314, -7.251], [-1.534, 2.689, -7.227], [-3.088, 0.001, -5.349], [0.009, -0.001, -5.341], [-1.539, 2.652, -5.331], [0.001, 1.772, -4.726], [-1.54, 4.44, -4.737], [-3.078, 1.77, -4.725], [0.0, 1.776, -2.831], [-1.538, 4.441, -2.831], [-3.077, 1.776, -2.831], [-1.538, 0.888, -2.204], [-3.077, -1.776, -2.204], [0.0, 3.553, -2.204], [-1.538, 0.888, -0.317], [-3.077, -1.776, -0.317], [0.0, 3.553, -0.317], [-3.077, 0.0, 0.314], [0.0, 0.0, 0.314], [-1.538, 2.664, 0.314], [-3.077, 0.0, 2.206], [0.0, 0.0, 2.206], [-1.538, 2.664, 2.206], [-1.538, 0.888, 2.831], [-3.077, -1.776, 2.831], [0.0, 3.553, 2.831], [-1.572, 0.882, 4.688], [-3.035, -1.768, 4.689], [-0.003, 3.557, 4.837], [-0.001, 1.697, 5.28], [-1.564, 4.486, 5.423], [-3.042, 1.814, 5.37], [-3.046, 2.102, 7.249], [0.043, 0.609, 7.33], [-1.549, -0.547, 7.438], [-1.644, 2.998, 8.215], [-3.111, 0.503, 8.228], [-0.011, 2.056, 8.508], [-2.266, 2.986, 10.029], [-2.94, 1.664, 10.081], [-0.858, -0.146, 10.038], [-3.976, -0.178, 10.893], [-2.436, 2.433, 12.4], [-0.87, -0.193, 13.144], [-3.954, -0.204, 14.567], [-2.411, 2.476, 16.232], [-0.87, -0.186, 16.412], [-3.939, -0.17, 18.017], [-0.864, -0.188, 19.781], [-2.404, 2.482, 19.619], [-4.043, -0.194, 21.642]]}}], "notes_on_the_results": {"notes": ["the search could add or remove atoms at the chemical potentials given, as if from a reservoir, and the interface energy includes what that gained; had the two crystals been their only source, with pure elements left over, the same cells would give 1.94 J/m², or less if those elements reacted in turn"]}, "run_times": ["structure search with the learned potential PET-MAD (61 atoms): 489 s on 16 vCPUs (AMD EPYC).", "r²SCAN relaxation in our DFT code (61 atoms): 49 s on 16 vCPUs (Intel Xeon).", "r²SCAN single point in our DFT code (61 atoms): 123 s on 16 vCPUs (Intel Xeon)."]}